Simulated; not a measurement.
{"formula": "Co7Pt6", "space_group": "R-3m", "property": "plasma frequency and Fermi velocity", "method": {"name": "r²SCAN", "program": "The DFT code and BoltzTraP2 26.3.1", "known_error": "In our tests on 28 metals, its plasma frequencies missed the measured ones by 13% in the median and were mostly too high, most of all in the magnets Fe and FeSn, at 1.7 and 2.6 times the measured."}, "notes": ["BoltzTraP2 interpolated the bands from 396 irreducible k-points. The sums over the Fermi surface are at 300 K, without spin–orbit coupling. The plasma frequency is Drude's, unscreened. All electrons are taken to have one mean free path λ, which isn't calculated. Correlations that make electrons heavier are left out.", "These are the figures of the magnetic order that is given, and can change much with that order.", "The remaining notes are on the crystal's structure and ground state.", "r²SCAN puts the magnetic metals Cr, Fe and Co too low in energy beside many of their compounds, so one that has been made can seem unstable, most of all where that element is among its competing phases.", "r²SCAN can give a metal moments that are too large, or that the real one lacks, and can choose the wrong order."], "values": {"plasma_frequency_eV": 4.55, "rms_fermi_velocity_1e5_m_per_s": 3.76, "resistivity_times_mean_free_path_1e-16_ohm_m2": 12.1, "lowest_plasma_frequency_eV": 3.87, "highest_plasma_frequency_eV": 4.85, "resistivity_times_mean_free_path_along_best_axis_1e-16_ohm_m2": 10.9, "resistivity_times_mean_free_path_along_worst_axis_1e-16_ohm_m2": 15.9, "spin_polarisation_of_current_percent": 51}, "structure": {"cell": {"a": 4.753, "c": 26.028}, "sites": [["Co", "3a", 0, 0, 0], ["Co", "18h", 0.1659, 0.8341, 0.7431], ["Pt", "6c", 0, 0, 0.1644], ["Pt", "6c", 0, 0, 0.347], ["Pt", "6c", 0, 0, 0.4512]], "relaxed_in": "r²SCAN", "starting_structure": "a calculated one from the Alexandria database"}, "ground_state": {"method": "r²SCAN", "program": "dft", "energy_above_hull_meV_per_atom": 39, "magnetic_order": "ferromagnetic"}, "notes_on_the_results": {"notes": ["The plasma frequency is 4.85 eV in the ab plane and 3.87 along c, with a root mean square of 4.55.", "The resistivity times λ is 10.9 × 10⁻¹⁶ Ω m² in the ab plane and 15.9 along c, with a harmonic mean of 12.1.", "The mean plasma frequency is 3.95 eV for the majority spin and 2.26 eV for the minority spin, which add in squares. In these sums the two spins have 0.11 and 0.62 states per eV and atom, with root-mean-square velocities of 8.27 and 2.03 × 10⁵ m/s. With one relaxation time, the current's spin polarisation is 51%, in favour of the majority spin."]}, "run_times": {"this_property": ["r²SCAN single point with band energies, 8 runs (13 atoms, 578 k-points, spin-polarised): from 24 s (bands at 144 k-points) to 38 s (bands at 198 k-points) on 16 vCPUs (AMD EPYC), summing to 4.4 min.", "BoltzTraP2, band interpolation and Boltzmann transport, 3 runs (13 atoms, 19 bands): from 15 s (144 irreducible k-points) to 16 s (396 irreducible k-points) on 4 vCPUs (AMD EPYC), summing to 47 s.", "Together these used 74 vCPU-minutes."]}}